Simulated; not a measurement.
{"formula": "HfZrO", "space_group": "P2_1/c", "property": "electric field gradients and quadrupole couplings", "method": {"name": "r²SCAN", "program": "dft", "known_error": "In our tests on 74 crystals, 83 quadrupole couplings of various elements lay typically 10% from the measured ones, and within 25% four times in five, though small ones can be far off."}, "notes": ["The gradients are for atoms at rest. Vzz is the tensor's principal value of largest size. A coupling is the size of eQVzz/h, for the isotope's tabulated quadrupole moment Q (Stone, IAEA, INDC(NDS)-0833, 2021).", "Spin–orbit coupling is left out, which can move the gradients at and beside Hf. In our tests it moved some heavy elements' by next to nothing, and Bi's in Bi₂Se₃ by over half."], "caution": "Some of these results are doubtful; see the notes after them.", "values": {"sites": {"Hf": {"Vzz_1e21_V_per_m2": -5.83, "asymmetry": 0.88, "isotope": "177Hf", "quadrupole_coupling_size_MHz": 475, "highest_NQR_line_MHz": 93.3}, "Zr": {"Vzz_1e21_V_per_m2": 3.37, "asymmetry": 0.64, "isotope": "91Zr", "quadrupole_coupling_size_MHz": 14.3, "highest_NQR_line_MHz": 4.02}, "O": {"Vzz_1e21_V_per_m2": -1.11, "asymmetry": 0.72, "Vzz_axis": "at 44° to its shortest bond (to Hf)", "isotope": "17O", "quadrupole_coupling_size_MHz": 0.684, "highest_NQR_line_MHz": 0.19}}}, "structure": {"cell": {"a": 5.558, "b": 5.154, "c": 6.52, "beta": 90.32}, "sites": [["Hf", "4e", 0.0812, 0.2402, 0.375], ["Zr", "4e", 0.417, 0.7456, 0.8734], ["O", "4e", 0.2436, 0.0015, 0.1201]], "relaxed_in": "r²SCAN", "starting_structure": "a calculated one from the Alexandria database"}, "ground_state": {"method": "r²SCAN", "program": "dft", "energy_above_hull_meV_per_atom": 23, "magnetic_order": "none"}, "notes_on_the_results": {"notes": ["By Löwdin's projections, O's p orbital along the axis of Vzz holds 1.65 electrons, and the two across it 1.63 each on average. These counts move charge from anions to cations, so they compare only between sites with like neighbours, and to about 0.03 electron. In our tests an imbalance of under 0.2 electron followed the gradient poorly.", "At Hf and Zr, a coarser mesh of k-points may change the gradient by up to a quarter, or by 0.04 × 10²¹ V/m² where it is small.", "Where the asymmetry is near 1, Vzz's sign and axis say little."]}, "run_times": {"this_property": ["r²SCAN single point with electric field gradients, 2 runs (12 atoms): 15 s (490 k-points) and 23 s (960 k-points) on 16 vCPUs (AMD EPYC).", "r²SCAN single point (12 atoms, 490 k-points): 27 s on 16 vCPUs (AMD EPYC).", "Together these used 17 vCPU-minutes."]}}